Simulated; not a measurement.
{"formula": "GeO2", "space_group": "C2/c", "property": "elastic stiffness", "method": {"name": "r²SCAN, from the stresses under strains of about 1% with the atoms relaxed, at 0 K", "program": "dft", "known_error": "In our tests of r²SCAN on semiconductors and insulators without moments, the bulk modulus was typically 6% from the measured one (167 crystals), and the shear modulus 4%, mostly too high (57)."}, "notes": ["The constants are the independent ones, in Voigt's notation, with x along a and y in the plane of a and b.", "The first three moduli are a polycrystal's, as Hill's means of Reuss's and Voigt's bounds, and they give the sound speeds and the Debye temperature. The hydrostatic bulk modulus is a single crystal's, in the limit of zero pressure. The minimum conductivity is Cahill's estimate of what vibrations alone would carry in the same solid fully disordered, at high temperature, and isn't the crystal's.", "An elastically stable crystal can still have unstable vibrations.", "The remaining notes are on the crystal's structure and ground state.", "The gap in r²SCAN is typically 20 to 30% too narrow, by our tests."], "caution": "Some of these results are doubtful; see the notes after them.", "values": {"bulk_modulus_GPa": 25.0, "shear_modulus_GPa": 13.3, "young_modulus_GPa": 33.8, "poisson_ratio": 0.27, "elastically_stable": true, "elastic_constants_GPa": {"C11": 92.2, "C12": 37.1, "C13": 23.9, "C22": 29.7, "C23": 8.6, "C33": 43.7, "C44": 28.1, "C55": 32.5, "C66": 16.1, "C15": 33.4, "C25": 16.1, "C35": 8.3, "C46": 19.9}, "density_g_per_cm3": 3.03, "hydrostatic_bulk_modulus_GPa": 16.1, "bulk_modulus_bounds_GPa": [16.1, 33.9], "shear_modulus_bounds_GPa": [4.8, 21.7], "universal_anisotropy_index": 19, "bulk_over_shear_modulus": 1.88, "young_moduli_along_x_y_z_GPa": [35.4, 14.4, 37.4], "linear_compressibilities_along_x_y_z_per_TPa": [-4.61, 46.1, 20.8], "longitudinal_sound_speed_km_per_s": 3.75, "transverse_sound_speed_km_per_s": 2.09, "mean_sound_speed_km_per_s": 2.33, "debye_temperature_K": 259, "minimum_lattice_thermal_conductivity_W_per_m_K": 0.62}, "measured": ["Measured on GeO2 (tetragonal, P42/mnm): Debye temperature 870 K.", "Measured on GeO2 (rutile, P42/mnm): Debye temperature 773.3 K (293 K, from elastic constants, Hill average of single-crystal elastic constants, ultrasonic pulse).", "Measured on GeO2 (amorphous): Debye temperature 307 K (from elastic constants, sound velocities).", "Measured on GeO2 (amorphous, vitreous): Poisson's ratio 0.197 (298 K).", "Measured on GeO2 (amorphous, vitreous): Poisson's ratio 0.19 (77 K).", "Measured on GeO2 (amorphous): Young's modulus 43 GPa.", "Measured on GeO2 (amorphous, vitreous): Young's modulus 45 GPa (77 K).", "Measured on GeO2 (amorphous): Young's modulus 43.1 GPa.", "Measured on GeO2 (P42/mnm): bulk modulus 247 GPa (powder, diamond-anvil X-ray diffraction).", "Measured on GeO2 (amorphous): bulk modulus 23 GPa.", "Measured on GeO2 (rutile structure, P42/mnm): bulk modulus 257.6 GPa (298 K, adiabatic).", "Measured on GeO2 (α): density 6.239 g/cm³.", "Measured on GeO2 (tetragonal, P42/mnm): density 6.239 g/cm³ (298 K).", "Measured on GeO2 (phase not stated): density 4.25 g/cm³.", "Measured on GeO2 (amorphous): longitudinal speed of sound 3.61 km/s (290 K).", "Measured on GeO2 (rutile, P42/mnm): longitudinal speed of sound 8.56 km/s (298 K).", "Measured on GeO2 (rutile, P42/mnm): longitudinal speed of sound 8.56 km/s (293 K, Hill average of single-crystal elastic constants, ultrasonic pulse).", "Measured on GeO2 (amorphous, vitreous): shear modulus 18.9 GPa (77 K).", "Measured on GeO2 (amorphous, vitreous): shear modulus 18.1 GPa (298 K).", "Measured on GeO2 (rutile structure, P42/mnm): shear modulus 150.8 GPa (298 K, isotropic average).", "Measured on GeO2 (rutile, P42/mnm): transverse speed of sound 4.9 km/s (298 K).", "Measured on GeO2 (rutile, P42/mnm): transverse speed of sound 4.902 km/s (293 K, Hill average of single-crystal elastic constants, ultrasonic pulse).", "Measured on GeO2 (amorphous): transverse speed of sound 2.21 km/s (290 K)."], "structure": {"cell": {"a": 11.933, "b": 8.249, "c": 5.044, "beta": 112.31}, "sites": [["Ge", "8f", 0.1391, 0.1152, 0.8149], ["O", "4c", 0.25, 0.25, 0], ["O", "4e", 0, 0.7911, 0.25], ["O", "8f", 0.1525, 0.0711, 0.4895]], "relaxed_in": "r²SCAN", "starting_structure": "a calculated one from the Alexandria database"}, "ground_state": {"method": "r²SCAN", "program": "dft", "energy_above_hull_meV_per_atom": 114, "magnetic_order": "none"}, "notes_on_the_results": {"notes": ["The crystal is so anisotropic that its polycrystal's moduli are only a rough guide.", "Its softest strain costs so little that a small error could make it unstable, so the shear modulus, and all that follows from that, is rough.", "The remaining notes are on the crystal's structure and ground state.", "The crystal lies 114 meV per atom above another structure of this formula, one from the Materials Project in space group P4_2/mnm."]}, "run_times": {"this_property": ["r²SCAN relaxation in a fixed cell for the elastic constants, 9 runs (12 atoms, 96 k-points): from 7 s (1 step) to 25 s (5 steps) on 16 vCPUs (Intel Xeon), summing to 2.4 min."]}}